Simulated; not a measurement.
{"formula": "BaAcMnO4", "space_group": "I4mm", "property": "electric field gradients and quadrupole couplings", "method": {"name": "r²SCAN+U (U = 1.7 eV on Mn)", "program": "dft", "known_error": "In our tests on 74 crystals, none a known magnet or with a U, 83 quadrupole couplings lay typically 10% from the measured ones, but small ones can be far off, and in four salts with nearly degenerate d orbitals Fe's Mössbauer splittings were mostly 1.6 to 3 times too large."}, "notes": ["The gradients are for atoms at rest. Vzz is the tensor's principal value of largest size. A coupling is the size of eQVzz/h, for the isotope's tabulated quadrupole moment Q (Stone, IAEA, INDC(NDS)-0833, 2021). A site's number counts its element's sites in the structure's order.", "We haven't compared a gradient at Ac with measurement, so the known error doesn't cover it.", "The gradients are those of the magnetic state, whose order, uneven filling of the orbitals or slight distortion can give a site a gradient or an asymmetry that the structure's symmetry forbids. Where it makes a site's atoms differ, the largest is given. An NQR line leaves out the hyperfine field of that order, which would split it.", "The values leave out spin–orbit coupling.", "The remaining notes are on the crystal's structure and ground state.", "r²SCAN+U can choose the wrong magnetic order, or give one to a crystal that really has none."], "caution": "Some of these results are doubtful; see the notes after them.", "structure": {"cell": {"a": 3.981, "c": 13.192}, "sites": [["Ba", "2a", 0, 0, 0], ["Mn", "2a", 0, 0, 0.3595], ["Ac", "2a", 0, 0, 0.7175], ["O", "2a", 0, 0, 0.1985], ["O", "2a", 0, 0, 0.5256], ["O", "4b", 0, 0.5, 0.3499]], "relaxed_in": "r²SCAN+U (U = 1.7 eV on Mn)", "starting_structure": "a calculated one from the Alexandria database"}, "values": {"sites": {"Ba": {"Vzz_1e21_V_per_m2": -2.32, "asymmetry": 0.0, "isotope": "137Ba", "quadrupole_coupling_size_MHz": 13.2, "highest_NQR_line_MHz": 6.62}, "Mn": {"Vzz_1e21_V_per_m2": 0.62, "asymmetry": 0.0, "Vzz_axis": "along c (towards a neighbouring O)", "isotope": "55Mn", "quadrupole_coupling_size_MHz": 4.98, "highest_NQR_line_MHz": 1.49}, "Ac": {"Vzz_1e21_V_per_m2": -20.5, "asymmetry": 0.0}, "O1": {"Vzz_1e21_V_per_m2": 1.75, "asymmetry": 0.0, "isotope": "17O", "quadrupole_coupling_size_MHz": 1.09, "highest_NQR_line_MHz": 0.326}, "O2": {"Vzz_1e21_V_per_m2": 3.48, "asymmetry": 0.0, "isotope": "17O", "quadrupole_coupling_size_MHz": 2.15, "highest_NQR_line_MHz": 0.646}, "O3": {"Vzz_1e21_V_per_m2": 7.73, "asymmetry": 0.02, "isotope": "17O", "quadrupole_coupling_size_MHz": 4.79, "highest_NQR_line_MHz": 1.44}}}, "ground_state": {"method": "r²SCAN+U", "program": "dft", "energy_above_hull_meV_per_atom": 12, "magnetic_order": "ferromagnetic", "kind_of_order_is_decided_in_this_method": false}, "notes_on_the_results": {"notes": ["At Mn, a coarser mesh of k-points changes the gradient by 15%.", "By Löwdin's projections, Mn's d orbitals hold 5.08 electrons, and dxy + dx²−y² − (dxz + dyz)/2 − dz² is −0.09, with z along the axis of Vzz. These counts move charge from anions to cations, so they compare only between sites with like neighbours, and to about 0.03 electron. A positive imbalance makes Vzz more positive, but uneven p orbitals, which aren't counted, often outweigh it.", "At Ba, Ac, O1, O2 and O3, a coarser mesh of k-points may change the gradient by up to a quarter, or by 0.04 × 10²¹ V/m² where it is small.", "The remaining notes are on the crystal's structure and ground state.", "The magnetic order is undecided, since the lowest states are too close to rank with confidence.", "The Mn ions lie on a symmetry axis and, by a rough count from the net moment, may have their d level partly filled, and no run started from a Jahn–Teller distortion that alternates from ion to ion. So r²SCAN+U could have missed a gap that needs such a distortion, or an order of the orbitals or charges.", "The electrons with a U may settle in several states, and this is the lowest that a search found in this cell.", "The crystal comes out as a metal with its U, which suits insulators: a U favours moments, and an order of charges or orbitals that would open a gap can be missed."]}, "run_times": {"this_property": ["r²SCAN+U single point with electric field gradients, 2 runs (7 atoms, spin-polarised): 39 s (1,728 k-points) and 88 s (3,969 k-points) on 16 vCPUs (Intel Xeon).", "r²SCAN+U single point (7 atoms, 972 k-points, spin-polarised): 1.8 min on 4 vCPUs (Intel Xeon).", "Together these used 41 vCPU-minutes."]}}